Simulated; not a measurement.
{"formula": "HfTi2Ru", "space_group": "Immm", "property": "relaxed structure and formation energy", "method": {"name": "r²SCAN", "program": "dft", "known_error": "On alloys and other crystals with few anions or none in our tests, it missed measured formation enthalpies by 0.05 eV per atom and volumes by 1.5% on average. Its competing phases and elements may have used any of our builds. Put on one zero, their energies agreed within 0.13 meV per atom in nine of ten, but about one magnetic run in fifty ended in another state."}, "notes": ["A learned potential took the relaxation's first steps, and DFT finished it. No distortion of lower symmetry was looked for, except any that an order of spins or orbitals brings, so the crystal may be unstable against one.", "The values with spin–orbit coupling rest on a further run, with no atom moved. All the others leave it out.", "The hull is built from a list of measured and predicted phases of these elements, in the same method. Most of those were relaxed by a learned potential and then loosely by DFT, which in a few left the potential's cell as it was.", "In our tests the cohesive energies of 22 transition metals missed by 0.4 eV per atom on average, and a compound carries its elements' errors in proportion.", "The states at the Fermi level are averaged over about 0.1 eV.", "The formation energy is relative to hcp Hf, ω-Ti (lower in r²SCAN than its usual form) and hcp Ru.", "Our list of phases has no other structure of this formula, so none was compared."], "structure": {"cell": {"a": 3.156, "b": 4.598, "c": 9.363}, "sites": [["Hf", "2a", 0, 0, 0], ["Ti", "4j", 0.5, 0, 0.2753], ["Ru", "2c", 0.5, 0.5, 0]], "relaxed_in": "r²SCAN", "before_relaxation": {"source": "a calculated one from the Alexandria database", "space_group": "Immm", "cell": {"a": 3.157, "b": 4.608, "c": 9.392}, "sites": [["Hf", "2a", 0, 0, 0], ["Ti", "4j", 0.5, 0, 0.2732], ["Ru", "2c", 0.5, 0.5, 0]]}}, "values": {"formation_energy_eV_per_atom": -0.432, "energy_above_hull_meV_per_atom": 6, "cohesive_energy_eV_per_atom": 5.94, "band_gap_eV": 0.0, "states_at_fermi_level_per_eV_per_atom": 1.0, "unenhanced_sommerfeld_coefficient_mJ_per_K2_per_mol_of_atoms": 2.36, "density_g_per_cm3": 9.17, "volume_Å3_per_atom": 16.98, "magnetic_order": "none", "formation_energy_with_spin_orbit_eV_per_atom": -0.437, "band_gap_with_spin_orbit_eV": 0.0, "states_at_fermi_level_with_spin_orbit_per_eV_per_atom": 1.02, "dimensions_of_bonding": 3, "is_polar": false, "nearest_neighbours_Å": {"Ti–Ru": 2.63, "Hf–Ru": 2.79}, "neighbours": {"Hf": "4 Ru at 2.79 Å, 8 Ti (4 at 3.02 and 4 at 3.12 Å) and 2 Hf at 3.16 Å", "Ti": "2 Ru at 2.63 Å, 6 Ti (4 at 2.83 and 2 at 3.16 Å) and 4 Hf (2 at 3.02 and 2 at 3.12 Å)", "Ru": "4 Ti at 2.63 Å, 4 Hf at 2.79 Å and 2 Ru at 3.16 Å"}, "lowest_mixture_of_other_formulas": [{"formula": "HfTi2", "space_group": "P6/mmm", "share_of_atoms": 0.429, "formation_energy_eV_per_atom": -0.017, "structure_is_from": "OQMD"}, {"formula": "Ti3Ru2", "space_group": "I4/mmm", "share_of_atoms": 0.357, "formation_energy_eV_per_atom": -0.688, "structure_is_from": "our own calculations"}, {"formula": "HfRu", "space_group": "Pm-3m", "share_of_atoms": 0.214, "formation_energy_eV_per_atom": -0.864, "structure_is_from": "the Materials Project"}], "energy_above_that_mixture_meV_per_atom": 6}, "notes_on_the_results": {"notes": ["The relaxed crystal is itself among the listed phases, one from Alexandria.", "No lower state came from starting with parallel or opposed spins."]}, "run_times": {"relaxation_and_ground_state": ["The learned potential PET-MAD, first guess at the structure, which DFT may not use (4 atoms): 10 s on 4 vCPUs (Intel Xeon).", "r²SCAN single point, 17 runs: from 7 s (4 atoms, 512 k-points, light settings) to 38 s (8 atoms, 256 k-points, spin-polarised, light settings) on 4 vCPUs (AMD EPYC), summing to 4.7 min.", "r²SCAN relaxation (4 atoms, 540 k-points, 5 steps): 15 s on 4 vCPUs (AMD EPYC).", "r²SCAN relaxation (4 atoms, 3,000 k-points, 6 steps): 17 s on 16 vCPUs (AMD EPYC).", "r²SCAN single point with band energies (4 atoms, 648 k-points, bands at 478 k-points): 18 s on 4 vCPUs (AMD EPYC).", "r²SCAN single point with density of states (4 atoms, 1,944 k-points): 28 s on 4 vCPUs (AMD EPYC).", "r²SCAN+SOC single point with density of states (4 atoms, 1,944 k-points): 23 s on 16 vCPUs (AMD EPYC).", "Together these used 34 vCPU-minutes."]}}